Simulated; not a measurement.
{"formula": "AgCuZnF6", "space_group": "C2/c", "property": "magnetic ground state among collinear orders", "method": {"name": "r²SCAN+U (U = 3 eV on Cu)", "program": "dft", "known_error": "It can choose the wrong order, or give one to a crystal that really has none, and on three antiferromagnets of divalent Cu in our tests, r²SCAN with a U made the strongest coupling 1.3 to 1.9 times the measured one. Its competing phases and elements may have used one too. Put on one zero, their energies agreed within 0.13 meV per atom in nine of ten, but about one magnetic run in fifty ended in another state."}, "notes": ["The moments are spins alone, and a site's is that within a sphere whose radius is about 0.4 of its atom's shortest bond.", "A label such as F3 counts that element's sites, in the structure's order.", "Where Cu is beyond divalent, the gap and the moments can be false: r²SCAN with a U gave both to LaCuO₃, whose films are paramagnetic metals (Wang et al., arXiv:2504.07369, 2025).", "With a U, an order of the d orbitals can distort a crystal far more than it really does."], "caution": "Some of these results are doubtful; see the notes after them.", "values": {"magnetic_order": "antiferromagnetic", "kind_of_order_is_decided_in_this_method": true, "net_moment_μB_per_formula_unit": 0.0, "site_moments_μB": {"Ag": [0.55, -0.55], "Cu": [0.81, -0.81], "F3": [0.06, -0.06], "F2": [0.1, -0.1]}, "list_of_orders": [{"order": "the ground state's order (spins opposed in all of the Ag–Cu pairs at 3.74 Å, half at 3.90 Å, none at 3.95 Å and half of the Ag–Ag pairs at 5.23 Å)", "energy_meV_per_magnetic_atom": -7.3}, {"order": "spins opposed in none of the Ag–Cu pairs at 3.74 Å, all at 3.90 Å, none at 3.95 Å and all of the Ag–Ag pairs at 5.23 Å", "energy_meV_per_magnetic_atom": -0.6}, {"order": "parallel spins", "energy_meV_per_magnetic_atom": 0}, {"order": "Ag opposed to Cu (spins opposed in all of the Ag–Cu pairs at 3.74 Å, all at 3.90 Å, all at 3.95 Å and none of the Ag–Ag pairs at 5.23 Å)", "energy_meV_per_magnetic_atom": 4.2}]}, "structure": {"cell": {"a": 5.387, "b": 8.956, "c": 9.502, "beta": 93.56}, "sites": [["Ag", "4a", 0, 0, 0], ["Cu", "4e", 0, 0.3456, 0.25], ["Zn", "4e", 0, 0.6842, 0.25], ["F", "8f", 0.1505, 0.4927, 0.8618], ["F", "8f", 0.1647, 0.1571, 0.8751], ["F", "8f", 0.1877, 0.197, 0.3531]], "relaxed_in": "r²SCAN+U (U = 3 eV on Cu)", "starting_structure": "a calculated one from the Alexandria database"}, "ground_state": {"method": "r²SCAN+U", "program": "dft", "energy_above_hull_meV_per_atom": 29}, "notes_on_the_results": {"notes": ["By their coarse meshes of k-points, the list's energies can be several meV off.", "The crystal's relaxation began in space group P-31c with 18 atoms in the primitive cell, and didn't keep that symmetry.", "Spins are opposed in all of the Ag–Cu pairs at 3.74 Å and in half at 3.90 Å.", "This is the lowest state found from 13 collinear starts. The list's distances and energies, per Ag or Cu atom, are from rougher runs with fewer k-points, on the structure relaxed from parallel spins. With the full k-points, and relaxed only where that promised a gain, this state lies 7.3 meV per Ag or Cu atom below parallel spins. Relaxing this order promised next to no gain, so its structure is the one to which the parallel start relaxed. The list leaves out further states, from +0.7 up.", "The electrons with a U may settle in several states, and this is the lowest that a search found in this cell. The orbitals with a U have less symmetry than the starting structure, and the atoms were free to follow. A run that starts from free atoms' orbitals, with high parallel spins, ends instead in a metal. That lies 4 meV per atom above the lowest state that a search of the orbitals finds, with both on a starting guess that a learned potential had relaxed and DFT hadn't.", "The crystal has moments on Ag, which has no U, and in our tests on such compounds the gap in r²SCAN+U was typically a third of HSE06's."]}}